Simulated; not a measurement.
{"formula": "BaPt2Ga2", "space_group": "Fddd", "property": "plasma frequency and Fermi velocity", "method": {"name": "r²SCAN", "program": "The DFT code and BoltzTraP2 26.3.1", "known_error": "In our tests on 28 metals, its plasma frequencies missed the measured ones by 13% in the median and were mostly too high, most of all in the magnets Fe and FeSn, at 1.7 and 2.6 times the measured."}, "notes": ["BoltzTraP2 interpolated the bands from 1045 irreducible k-points. The sums over the Fermi surface are at 300 K, without spin–orbit coupling. The plasma frequency is Drude's, unscreened. All electrons are taken to have one mean free path λ, which isn't calculated. Correlations that make electrons heavier are left out."], "caution": "The crystal's structure or ground state is in some doubt; see the notes after the results.", "structure": {"origin_choice": 2, "cell": {"a": 6.454, "b": 9.683, "c": 14.786}, "sites": [["Ba", "8a", 0.125, 0.125, 0.125], ["Pt", "16g", 0.125, 0.125, 0.4805], ["Ga", "16f", 0.125, 0.4799, 0.125]], "relaxed_in": "r²SCAN", "starting_structure": "a calculated one from the Alexandria database"}, "values": {"plasma_frequency_eV": 2.48, "rms_fermi_velocity_1e5_m_per_s": 4.51, "resistivity_times_mean_free_path_1e-16_ohm_m2": 39.8, "lowest_plasma_frequency_eV": 1.81, "highest_plasma_frequency_eV": 3.03, "resistivity_times_mean_free_path_along_best_axis_1e-16_ohm_m2": 31.0, "resistivity_times_mean_free_path_along_worst_axis_1e-16_ohm_m2": 63.4}, "ground_state": {"method": "r²SCAN", "program": "dft", "energy_above_hull_meV_per_atom": 18, "magnetic_order": "none"}, "notes_on_the_results": {"notes": ["The plasma frequency is 3.03 eV along c, 2.44 along a and 1.81 along b, with a root mean square of 2.48. On their own k-mesh, these sums have 0.27 states per eV and atom at the Fermi level.", "The resistivity times λ is 31.0 × 10⁻¹⁶ Ω m² along c, 36.6 along a and 63.4 along b, with a harmonic mean of 39.8.", "The remaining notes are on the crystal's structure and ground state.", "The crystal lies 18 meV per atom above another structure of this formula, one from the Materials Project in space group P2_1/c."]}, "run_times": {"this_property": ["r²SCAN single point with band energies, 7 runs (10 atoms, 192 k-points): from 12 s (bands at 77 k-points) to 40 s (bands at 440 k-points) on 16 vCPUs (AMD EPYC), summing to 3.0 min.", "BoltzTraP2, band interpolation and Boltzmann transport, 4 runs (10 atoms, 5 bands): from 3 s (77 irreducible k-points) to 9 s (1,045 irreducible k-points) on 4 vCPUs (AMD EPYC), summing to 20 s.", "Together these used 49 vCPU-minutes."]}}